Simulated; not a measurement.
{"formula": "K2LiNp3S8", "space_group": "P1", "property": "Bader charges", "method": {"name": "r²SCAN+rVV10, with Bader's analysis of the density", "program": "our DFT code", "known_error": "In our tests on over 100 crystals, our DFT code's and VASP's mean charges of an element differed by 0.01 e in the median, and by about 0.3 e at most, in perchlorates, where our DFT code's match a calculation with all the electrons."}, "notes": ["Sites are numbered by element in the order of the structure's list, and are given only where an element's atoms differ by 0.05 e or more.", "A Bader charge is not an oxidation state: in a salt it's usually smaller, and in an alloy it also counts how the atoms share the space.", "Our own script averages the atoms' charges, and gives any maximum of the density on a bond between two like atoms of a non-metal or metalloid to those atoms.", "The values leave out spin–orbit coupling.", "The remaining notes are on the crystal's structure and ground state.", "A partly filled 5f shell has several states in r²SCAN, and a calculation can end in one that is up to 0.1 eV per atom above the lowest, with another gap and another ranking of the magnetic orders. An order of the 5f electrons can distort a crystal far more here than it really does: in our tests it strained a cubic one by 3.5%.", "The ground state's moments on neptunium are the spins alone, without the orbital moments that spin–orbit coupling brings. The real moments on neptunium, and their order, may be quite different, or they may vanish.", "r²SCAN puts the filled 5f levels of neptunium too high and the empty ones too low, so the real gap may be much wider than r²SCAN's.", "r²SCAN+rVV10 can choose the wrong magnetic order, or give one to a crystal that really has none."], "caution": "The crystal's structure or ground state is in some doubt; see the notes after the results.", "values": {"mean_charges_e": {"K": 0.85, "Li": 0.91, "Np": 2.04, "S": -1.09}, "charges_of_unlike_sites_e": {"S1": -1.07, "S2": -1.14, "S3": -1.16, "S4": -1.07, "S5": -1.11, "S6": -1.06, "S7": -1.07, "S8": -1.05}, "mean_basin_volumes_Å3": {"K": 22.8, "Li": 4.2, "Np": 18.9, "S": 34.4}}, "structure": {"cell": {"a": 7.955, "b": 7.962, "c": 8.722, "alpha": 94.12, "beta": 112.56, "gamma": 119.69}, "sites": [["K", "1a", 0, 0, 0], ["K", "1a", 0.2662, 0.6669, 0.9415], ["Li", "1a", 0.2934, 0.1796, 0.4862], ["Np", "1a", 0.2568, 0.6674, 0.4394], ["Np", "1a", 0.7578, 0.6676, 0.4346], ["Np", "1a", 0.7618, 0.1735, 0.4377], ["S", "1a", 0.1848, 0.8843, 0.6283], ["S", "1a", 0.201, 0.4036, 0.6165], ["S", "1a", 0.3217, 0.9368, 0.267], ["S", "1a", 0.3295, 0.4546, 0.2505], ["S", "1a", 0.7049, 0.9059, 0.6211], ["S", "1a", 0.7329, 0.431, 0.627], ["S", "1a", 0.7889, 0.9124, 0.2496], ["S", "1a", 0.8083, 0.4318, 0.2466]], "relaxed_in": "r²SCAN+rVV10", "starting_structure": "a calculated one from the Alexandria database"}, "ground_state": {"method": "r²SCAN+rVV10", "program": "our DFT code", "energy_above_hull_meV_per_atom": 106, "magnetic_order": "ferromagnetic", "kind_of_order_is_decided_in_this_method": false}, "notes_on_the_results": {"notes": ["The basins leave out 9% of the cell, where the density is under 0.001 electrons per bohr³.", "The remaining notes are on the crystal's structure and ground state.", "The crystal's relaxation began in space group R3m with 14 atoms in the primitive cell, and didn't keep that symmetry.", "The magnetic order is undecided, since an order that lay near or below parallel spins in rougher runs has no final run on this structure.", "Relaxing the crystal in its magnetic order failed or led to another order, so its structure is not its own minimum."]}, "run_times": {"this_property": ["Our DFT code, r²SCAN+rVV10 single point with Bader charges (28 atoms, 48 k-points, spin-polarised): 49 min on 16 vCPUs (Intel Xeon)."]}}